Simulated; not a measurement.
{"formula": "CaSnO3", "space_group": "R-3", "property": "point defect", "of": {"defect": "F on O's site"}, "method": {"name": "r²SCAN supercell at one k-point, searched from several starting structures in PBEsol, corrected for its size, and set against HSE06's band edges", "program": "VASP 6.6.1, with our DFT code for the band edges and the permittivity, and pydefect 0.10.1 for the correction", "known_error": "Twenty donors' levels were 0.15 eV from measured ones on average, but the seven deeper than 0.1 eV were 0.4 off and the worst 1.4; formation energies were 0.5 eV off for Schottky and Frenkel pairs, nearly all in halides, and a like calculation of neutral oxygen vacancies was 0.8 eV off."}, "notes": ["Charges from +1 to −1 were calculated, in a supercell of 60 atoms whose images lie 9.8 Å apart. There, at one mean-value k-point, away from Γ, VASP relaxed nine defect structures with PBEsol, and then, with r²SCAN, the best at each charge that the defect held. A relaxation stops, often at its first step in the second functional, once it is predicted to gain under 4 meV more in the first or 8 meV in the second, and that gain is counted. One that runs out of steps may have up to 50 meV left. The size correction (after Kumagai and Oba) uses a static permittivity of 10.1.", "The remaining notes are on the crystal's structure and ground state.", "A real form can lie above another if it is made at high pressure or temperature. DFT can also misrank two forms, as r²SCAN puts rutile above anatase, and hcp Co above bcc.", "The gap in r²SCAN is typically 20 to 30% too narrow, by our tests."], "caution": "Some of these results are doubtful; see the notes after them.", "values": {"host_band_gap_eV": 4.79, "stable_charges": [1, 0], "further_charges_may_be_stable": true, "transition_levels": [{"charges": "+1/0", "above_valence_band_eV": null, "below_conduction_band_eV": null}], "formation_energy_with_fermi_level_at_valence_band_top_eV": {"+1": -2.37, "0": null, "-1": 6.56}, "formation_energy_with_fermi_level_in_mid_gap_eV": 0.03, "growth_for_these_energies": {"favours_the_defect": "most", "chemical_potentials_from_elements_at_0_K_eV": {"F": -4.36, "O": -2.8}, "in_equilibrium_with": ["elemental Sn", "solid CaF₂ from the Materials Project", "solid SnO₂ from the Materials Project"]}, "unpaired_electrons": {"+1": 0, "0": 1}}, "structure": {"cell": {"a": 5.502, "c": 15.3}, "sites": [["Ca", "6c", 0, 0, 0.1376], ["Sn", "6c", 0, 0, 0.3456], ["O", "18f", 0.0195, 0.3885, 0.924]], "relaxed_in": "r²SCAN", "starting_structure": "a measured one from the Crystallography Open Database"}, "ground_state": {"method": "r²SCAN", "program": "our DFT code", "energy_above_hull_meV_per_atom": 13, "magnetic_order": "none"}, "notes_on_the_results": {"notes": ["Aligned by the mean electrostatic potential, HSE06's valence-band top lies 0.77 eV below r²SCAN's, and its conduction-band bottom 0.23 eV above r²SCAN's, whose gap is 3.80 eV with the supercell's settings. These values leave out spin–orbit coupling, which hardly changes the ground state's gap. Unless it is said below, a deep level stays put while those edges move, so its depth changes by that edge's shift.", "It isn't known whether the defect can turn negative.", "At a charge of +1, it has 2 Sn at 2.21 to 2.33 Å, 2 Ca at 2.33 to 2.52 Å and 1 O at 2.66 Å, where O had 2 Sn at 2.06 to 2.12 Å, 2 Ca at 2.29 to 2.46 Å and 1 O at 2.69 Å. At a charge of 0 the defect has the localised electron. 41% of its orbital is on one Sn, with 41% in all on four O nearby. The Sn's 5 bonds to O, of 2.02 to 2.09 Å, lengthen by between 0.05 and 0.15 Å, and its bond to F, of 2.21 Å, lengthens by 0.33 Å.", "At a charge of −1 it or the atoms near it can rearrange, but the best such structure that was found misses being stable by 0.09 eV where it comes nearest: it has 1 Sn at 2.17 Å, 2 Ca at 2.18 to 2.25 Å and 1 O at 2.48 Å, where O had 2 Sn at 2.06 to 2.12 Å and 2 Ca at 2.29 to 2.46 Å (of which 1 Sn is now 2.70 Å away), and lies 0.7 Å off the site.", "The following capture's numbers are only for information, and aren't settled, since the energy of one of its two charges isn't. At a charge of 0 the defect can capture a hole from the valence-band top, which frees 4.05 eV. The atoms then move, by 3.3 amu^½ Å in mass-weighted distance, and give 1.62 eV to phonons, so the emission peaks at 2.43 eV. Of that relaxation, 0.36 eV is the correction for the cell's size, mostly for the ions' polarisation beyond it. The motion and its forces are only those within the cell. By the forces that set off that motion, the phonons' mean energy is 51 meV, and so the Huang–Rhys factor is 32. That makes the band 0.67 eV wide at half its height in the cold, and 0.78 eV at 300 K. The two states' parabolas cross 0.91 eV up, which is the classical barrier to capture without light. Any error in HSE06's gap passes into these energies.", "At a charge of 0 the electron is loosely trapped. In our tests such ones came out up to 1.1 eV deeper than in HSE06, so that charge's energy and levels aren't settled.", "These numbers aren't settled, and are only for information. With the Fermi level at the valence-band top, the formation energy came out at 1.68 eV at a charge of 0. A localised carrier's energy is from an orbital of the distorted cell without it, and moves with its band edge from r²SCAN to HSE06. Counted from the valence-band top, the runs put the level (+1/0) at 4.05 eV.", "F₂ and O₂ are taken as no richer than at 1000 K and 1 bar, and all else is at 0 K. With the Fermi level less than 2.37 eV above the valence-band top its energy is below zero, so it would form until it had pushed the Fermi level back.", "Only the nearest neighbours are listed, so longer bonds may be left out. HSE06 often makes so wide a gap too narrow, by a few tenths of an eV or, in the widest, by over 2 eV, so levels may lie further from one edge or both than is given, and one just inside the true gap may be missed. The edges' error also passes into the formation energies of charged states, and of those with a shallow or localised carrier.", "The remaining notes are on the crystal's structure and ground state.", "The crystal lies 13 meV per atom above another structure of this formula, a measured one (COD 9015404) in space group Pnma."]}, "run_times": {"this_property": ["Our DFT code, HSE06 single point with band energies (10 atoms, 50 k-points, bands at 2 k-points): 24 s on 16 vCPUs (AMD EPYC).", "Our DFT code, r²SCAN single point with band energies (10 atoms, 196 k-points, bands at 4 k-points): 8 s on 4 vCPUs (AMD EPYC).", "Our DFT code, r²SCAN DFPT Γ-point phonons, permittivity and Born charges with their ground state (10 atoms, 4×4×4 k-mesh, further k-points of its own for the field's response): 13 s on 16 vCPUs (AMD EPYC).", "pydefect, finite-size charge corrections, 16 runs: 1 to 3 s each on 4 vCPUs (AMD EPYC), summing to 31 s.", "Its runs, timed or not, include those on the perfect crystal, and any on an element, but not those behind its hull of competing phases."]}}